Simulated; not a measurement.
{"formula": "Y2IrPdGa4", "space_group": "Amm2", "property": "electric field gradients and quadrupole couplings", "method": {"name": "r²SCAN", "program": "our DFT code", "known_error": "These runs use's own PAW data, which differ from the ground state's."}, "notes": ["The gradients are for atoms at rest. Vzz is the tensor's principal value of largest size. A coupling is the size of eQVzz/h, for the isotope's tabulated quadrupole moment Q (Stone, IAEA, INDC(NDS)-0833, 2021). A site's number counts its element's sites in the structure's order.", "Spin–orbit coupling is left out, which can move the gradients at and beside Ir. In our tests it moved some heavy elements' by next to nothing, and Bi's in Bi₂Se₃ by over half.", "At Y1, Y2, Pd, Ga1 and Ga2, a coarser mesh of k-points may change the gradient by up to a quarter, or by 0.04 × 10²¹ V/m² where it is small."], "caution": "Some of these results are doubtful; see the notes after them.", "values": {"sites": {"Y1": {"Vzz_1e21_V_per_m2": -7.96, "asymmetry": 0.82}, "Y2": {"Vzz_1e21_V_per_m2": 3.35, "asymmetry": 0.89}, "Ir": {"Vzz_1e21_V_per_m2": 11.6, "asymmetry": 0.58, "Vzz_axis": "along a", "isotope": "191Ir", "quadrupole_coupling_size_MHz": 229, "highest_NQR_line_MHz": 121}, "Pd": {"Vzz_1e21_V_per_m2": 5.97, "asymmetry": 0.22, "isotope": "105Pd", "quadrupole_coupling_size_MHz": 95.3, "highest_NQR_line_MHz": 28.3}, "Ga1": {"Vzz_1e21_V_per_m2": 6.62, "asymmetry": 0.38, "isotope": "69Ga", "quadrupole_coupling_size_MHz": 27.4, "highest_NQR_line_MHz": 14.0}, "Ga2": {"Vzz_1e21_V_per_m2": 4.28, "asymmetry": 0.83, "isotope": "69Ga", "quadrupole_coupling_size_MHz": 17.7, "highest_NQR_line_MHz": 9.81}}}, "structure": {"cell": {"a": 6.622, "b": 4.336, "c": 10.167}, "sites": [["Y", "2a", 0, 0, 0], ["Y", "2b", 0.5, 0, 0.1666], ["Ir", "2a", 0, 0, 0.2872], ["Pd", "2b", 0.5, 0, 0.8794], ["Ga", "4c", 0.195, 0, 0.7158], ["Ga", "4c", 0.3045, 0, 0.4497]], "relaxed_in": "r²SCAN", "starting_structure": "a calculated one from the Open Quantum Materials Database"}, "ground_state": {"method": "r²SCAN", "program": "our DFT code", "energy_above_hull_meV_per_atom": 9, "magnetic_order": "none"}, "notes_on_the_results": {"notes": ["By Löwdin's projections in our DFT code, Ir's d orbitals hold 8.09 electrons, and dxy + dx²−y² − (dxz + dyz)/2 − dz² is +0.08, with z along the axis of Vzz. These counts move charge from anions to cations, so they compare only between sites with like neighbours, and to about 0.03 electron. A positive imbalance makes Vzz more positive, but uneven p orbitals, which aren't counted, often outweigh it.", "The gradient at Pd is what is left of large parts that cancel. In our repeats of gradients over 0.3 × 10²¹ V/m² that passed our other checks, our DFT code's and VASP's sizes differed by over a quarter at 3 of 36 sites of Pd.", "The gradient at Ir is less sure than the known error says.", "Where the asymmetry is near 1, Vzz's sign and axis say little."]}, "run_times": {"this_property": ["Our DFT code, r²SCAN single point with electric field gradients (8 atoms, 2,688 k-points): 93 s on 4 vCPUs (Intel Xeon).", "Our DFT code, r²SCAN single point with electric field gradients on a coarser k-mesh as a check (8 atoms, 1,350 k-points): 1.8 min on 4 vCPUs (Intel Xeon).", "Our DFT code, r²SCAN single point (8 atoms, 600 k-points): 54 s on 4 vCPUs (AMD EPYC).", "Together these used 17 vCPU-minutes."]}}